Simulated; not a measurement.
{"formula": "V3Si0.25Sn0.75", "space_group": "Pm-3n", "property": "random alloy", "of": {"alloy": "V3Si1-xSnx", "x": 0.75}, "method": {"name": "r²SCAN on a special quasirandom cell of 64 atoms, at 0 K and without the entropy of mixing", "program": "The DFT code, and icet 4.0 for the arrangement", "known_error": "We have no test on such alloys, and in our tests on eight alloys of two metals, the mixing energy missed the measured or fitted one by 17 meV per atom on average, and by 48 in Cu–Au."}, "notes": ["In our tests on metals, r²SCAN made strong magnets' moments 14% too large on average, and gave moments to many that have no magnetic order, which can also shift a mixing energy.", "The cell holds only 4 Si atoms, so it is a rough stand-in for a random alloy.", "The distances are means over each shared site's 12 nearest atoms.", "The formation energy is relative to bcc V, diamond Si and grey Sn.", "r²SCAN puts grey tin, the reference for Sn, about 0.1 eV per atom too far below white tin, the metal (against the real difference in Mehl et al., arXiv:2010.07168). So a metal's formation energy can be about 0.1 eV too high for each Sn atom, as our fit to measured intermetallics also finds, with a wide scatter. That changes its energy above the hull only where elemental Sn is a competing phase."], "values": {"mixing_energy_meV_per_atom": 23.1, "interaction_parameter_eV_per_shared_site": 0.492, "formation_energy_eV_per_atom": -0.215, "net_spin_moment_μB_per_atom": 0.0, "mean_sizes_of_spin_moments_in_atomic_spheres_μB": {"V": 0.92}, "density_g_per_cm3": 6.94, "volume_Å3_per_atom": 14.88, "volume_above_vegards_law_percent": -1.2, "mean_nearest_neighbour_distances_Å": {"V–Si": 2.64, "V–Sn": 2.79}}, "structure": {"cell": {"a": 4.92}, "sites": [["V", "6c", 0.25, 0, 0.5], [{"Si": 0.25, "Sn": 0.75}, "2a", 0, 0, 0]], "relaxed_in": "r²SCAN", "starting_structure": "one between the relaxed V3Si and V3Sn, both begun in the structure of V3Si, which is a measured one from the Crystallography Open Database"}, "ground_state": {"method": "r²SCAN", "program": "dft", "energy_above_hull_meV_per_atom": 23}, "notes_on_the_results": {"notes": ["The mixing energy takes the end members on the cell's own k-points, and would be 23.0 meV per atom with them on their usual meshes. In our tests on small cells of metals, the k-points left errors of up to 4 meV per atom in the mixing energy.", "The cell's spins were started in the antiferromagnetic order that was found for V3Sn. Another cell, which was started in V3Si's order, gave a mixing energy of 23.1 meV per atom, at x = 0.75. No other start was tried, so a lower state may exist, and a real alloy's spins may be disordered. The mixing energy is taken from each end member's own lowest state, which for V3Si is ferromagnetic.", "Of its spins, 2 of the 46 on V ended reversed.", "The structure is the supercell's average, in V3Si's symmetry, and the atoms lie up to 0.23 Å from its sites. A learned potential took the relaxation's first steps, and DFT finished it."]}, "run_times": {"this_property": ["r²SCAN single point, 11 runs (8 atoms): from 5 s (500 k-points, light settings) to 45 s (500 k-points, spin-polarised, light settings) on 4 vCPUs, summing to 2.8 min.", "r²SCAN single point, 3 runs (16 atoms, spin-polarised, light settings): from 6 s (6×6×6 k-mesh) to 16 s (250 k-points) on 16 vCPUs (AMD EPYC), summing to 32 s.", "r²SCAN relaxation (8 atoms, 500 k-points, spin-polarised, 4 steps): 4 s on 16 vCPUs (AMD EPYC).", "r²SCAN single point with band energies, 2 runs (8 atoms, 864 k-points, bands at 85 k-points, spin-polarised): 16 to 19 s each on 4 vCPUs (AMD EPYC).", "The learned potential PET-OMat, first guess at the structure, which DFT may not use (8 atoms): 10 s on 4 vCPUs (AMD EPYC).", "r²SCAN single point, 20 runs (8 atoms): from 5 s (500 k-points, light settings) to 39 s (800 k-points, spin-polarised) on 4 vCPUs (AMD EPYC), summing to 5.5 min.", "r²SCAN single point, 9 runs (spin-polarised): from 9 s (16 atoms, 250 k-points, light settings) to 10 min (64 atoms, 100 k-points) on 16 vCPUs (AMD EPYC), summing to 21 min.", "r²SCAN relaxation, 7 runs (spin-polarised): from 8 s (8 atoms, 500 k-points, 6 steps) to 25 min (64 atoms, 48 k-points, 8 steps) on 16 vCPUs (AMD EPYC), summing to 36 min.", "r²SCAN single point with band energies, 3 runs (8 atoms, 686 k-points, spin-polarised): from 9 s (bands at 43 k-points) to 41 s (bands at 667 k-points) on 16 vCPUs (AMD EPYC), summing to 81 s.", "The learned potential PET-OMat, relaxations of the shaken end members, with the choice of their supercell, 2 runs (64 atoms): 32 to 38 s each on 4 vCPUs (AMD EPYC).", "icet and the learned potential PET-OMat, search for a special quasirandom structure, and its relaxation to start DFT from, 2 runs (64 atoms): 27 s each on 4 vCPUs (AMD EPYC).", "r²SCAN relaxation, unconverged (64 atoms, 48 k-points, spin-polarised, 7 steps): 22 min on 16 vCPUs (AMD EPYC).", "Together these used 22 vCPU-hours.", "Its runs, timed or not, include those on its pure end members."]}}